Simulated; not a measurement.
{"fragment": "SiSiSi", "formula": "Si3", "face": "Rh(211)", "about": "Part of a survey of atoms and small clusters of C, B, Si and P, some with N or O, which a precursor or co-reactant might leave in the thermal atomic layer deposition of Rh on itself. The slab was cut from the crystal at rev-vdW-DF2's lattice (a = 3.811 Å), and is 8.4 Å thick, with its lowest 50% of atoms held. It has (111) terraces three atoms wide, between (100) steps. In rev-vdW-DF2's tests of this slab with Cl, CO and an adatom, a finer k-mesh than the energies' moved an energy of adsorption by up to 0.02 eV (1.3%), a wider cell (where the site was the same) by 0.006 eV (0.4%), and more held layers by 0.03 eV (1.7%), where the percentages are of those energies' mean size. The clean slab has no moment in rev-vdW-DF2, but r²SCAN+rVV10 has a magnetic state that is 2 meV an atom lower, which isn't used.", "method": "Plane-wave PAW DFT. rev-vdW-DF2 made the structures and vibrations, from starts that learned potentials proposed, and r²SCAN+rVV10, optB88-vdW and RPBE are single points on those structures. optB88-vdW is close kin to rev-vdW-DF2, so their agreement shows little, and RPBE has no dispersion, so it binds large fragments too weakly. A star marks what is adsorbed. Each fragment is alone in its cell on a clean face, where a film that grows is crowded and rough. Energies are electronic, with no zero-point energy unless they say so. The slab is Rh72, with its lowest 36 atoms held, in a cell of 1.07 nm² by 22.5 Å, with a dipole correction. Its k-mesh is 2×2 shifted for structures and 3×3 for energies, which are extrapolated from a Gaussian smearing of 0.2 eV. Each energy had a search for lower electronic states. rev-vdW-DF2's also tested for a magnet, and the other methods have spin only where it found one. Free molecules and solids were relaxed in rev-vdW-DF2 too, in cells and meshes of their own, and each method has one cutoff for them and the slab. Atoms count as bonded within 1.22 times the sum of their covalent radii plus 0.1 Å, and hollows of different stacking aren't told apart. Wavenumbers are with the slab held still, so by the reduced mass the stretch of a bond to one of its atoms is too low, by up to about half where that atom is much the lighter.", "search": "The learned potential PET-MAD relaxed 112 starts, which were made by docking it at random sites. It then tried 64 changes to the lowest. Another learned potential relaxed 144 more starts. DFT relaxed 2 of the proposed structures.", "known_errors": ["Against 9 binding energies of H, O and small molecules on Ru, Rh and Ir, derived from measurements, the mean absolute error was 0.33 eV (29% of the mean size) in rev-vdW-DF2, 0.49 (43%) in r²SCAN+rVV10, 0.33 (29%) in optB88-vdW and 0.29 (25%) in RPBE. In rev-vdW-DF2, all of them were too strong. RPBE's error is mostly that of NH₃ and two alkanes, which it binds too weakly or not at all. In rev-vdW-DF2, 7 differences between them of over 0.2 eV (0.61 on average) were 25% off, and 100% had the right sign. So rev-vdW-DF2 missed our pass mark (0.2 eV and 25%, with differences under 50% off and 85% right in sign). Trends between faces are barely tested. No measured case had a halogen, a precursor or a large ligand, or was on Mo or a compound.", "No measured case had B, Si, P, a bare cluster or a C–C scission, and the error in an energy of formation grows with each atom.", "A random 75 early fragments were searched again, about three times as hard and from another seed. In rev-vdW-DF2 that found a state over 0.1 eV lower (3% of a mean formation energy) in 6 of them, by at most 0.8 eV. The larger ones among them had had about 50 to 65 starts on PET-MAD, where later ones have 112."], "first_starts_that_became_something_else_on_PET-MAD": {"Si2* + Si*": 38, "3 Si*": 34}, "formation_energy_eV": {"reaction": "3 SiH4(g) → SiSiSi* + 6 H2(g)", "rev-vdW-DF2": -6.87, "r²SCAN+rVV10": -7.27, "optB88-vdW": -6.28, "RPBE": -5.71, "range": "1.56 eV, 24% of their mean size (0.99 eV without RPBE)", "signs": "agree"}, "formation_energy_per_atom_eV": {"rev-vdW-DF2": -2.29, "r²SCAN+rVV10": -2.42, "optB88-vdW": -2.09, "RPBE": -1.9}, "in_rev-vdW-DF2": {"bonded": "Si to 5 Rh (×3)", "bonds_to_the_slab_Å": {"Si1–Rh(s)": [2.34, 2.44, 2.46, 2.48, 2.51], "Si2–Rh(s)": [2.42, 2.42, 2.45, 2.45, 2.47], "Si3–Rh(s)": [2.34, 2.44, 2.46, 2.49, 2.51]}, "own_bonds_Å": {"Si1–Si2": 2.84, "Si2–Si3": 2.84}, "bader_charge_e": 1.91, "bader_charges_e": {"Si1": 0.64, "Si2": 0.63, "Si3": 0.64}, "work_function_eV": {"clean": 5.15, "with_it": 5.19}, "d_band_centre_of_the_bonded_atoms_when_clean_eV": -1.77, "largest_move_of_a_slab_atom_Å": 0.21, "wavenumbers_cm-1": "199 220 236 237 247 261 271 291 292", "poses_and_their_eV_above_it_on_the_structures_mesh": [["Si to 5 Rh (×3)", 0.0], ["Si to 3 Rh (×2); Si to 5 Rh", 2.08]], "structure_Å": "Si1 0.00 0.00 0.50; Si2 -2.16 1.84 0.51; Si3 -4.39 3.59 0.50; Rh(s) -1.04 1.06 -1.49; Rh(s) 1.09 -0.69 -1.45; Rh(s) 1.34 1.84 -0.55; Rh(s) -0.35 -2.38 0.05; Rh(s) -2.37 -0.57 0.13; Rh(s) -3.15 2.78 -1.49; Rh(s) -0.75 3.57 -0.54; Rh(s) -4.48 1.15 0.13; Rh(s) -5.28 4.52 -1.45; Rh(s) -2.86 5.27 -0.55; Rh(s) -6.65 2.77 0.05"}, "doubts": ["Some of these results are doubtful; see the notes after them."], "notes_on_the_results": {"doubts": ["It has Si and Si 2.84 Å apart, well beyond a single bond, so they're neighbours with at most a weak bond, and parting them may be no more than a hop."]}, "run_times": ["a search for a fragment's poses with the learned potential PET-MAD (75 atoms): 393 s on 16 vCPUs (Intel Xeon).", "relaxations with a learned potential, and not DFT (75 atoms): 18 s on one shared H100.", "rev-vdW-DF2 relaxation of a slab, 3 runs (72 to 75 atoms): 34 to 115 s each on 16 vCPUs (AMD EPYC, Intel Xeon).", "rev-vdW-DF2 single point on a slab, with a search for lower electronic states, 3 runs (72 to 75 atoms): 15 to 921 s each on 16 vCPUs (AMD EPYC, Intel Xeon).", "r²SCAN+rVV10 single point on a slab, with a search for lower electronic states, 2 runs (72 to 75 atoms): 139 to 304 s each on 16 vCPUs (AMD EPYC, Intel Xeon).", "optB88-vdW single point on a slab, with a search for lower electronic states, 2 runs (72 to 75 atoms): 33 to 43 s each on 16 vCPUs (AMD EPYC).", "RPBE single point on a slab, with a search for lower electronic states, 2 runs (72 to 75 atoms): 38 to 81 s each on 16 vCPUs (AMD EPYC, Intel Xeon).", "rev-vdW-DF2 force constants of an adsorbate by finite differences in the DFT code (75 atoms): 270 s on 16 vCPUs (AMD EPYC)."]}